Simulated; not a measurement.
{"formula": "NbMnP2", "space_group": "Pnma", "property": "orbital make-up of the electronic states", "method": {"name": "r²SCAN, with Löwdin's projections of the states", "program": "our DFT code", "known_error": "In our tests on 61 crystals, our DFT code and VASP agreed within 0.05 eV on a centre and 1 point on a share nine times in ten, but another choice of orbitals often changes a share by 10 to 60% of itself, and typically moves a centre by 0.1 eV, or by 0.3 for an early metal's d and 0.7 for a metal's p."}, "notes": ["Our DFT code projects the states on free atoms' orbitals, made orthogonal by Löwdin's method, and our own script averages over energy, so counts and shares are approximate.", "A shell's centre is the mean energy of the middle 80% of its filled states, over all its element's atoms, and its marks are the means around their 10% and 90% points. Its count includes its share of the bonds, so a formally empty shell has one too.", "Energies are from the Fermi level, and states are counted down to −12 eV, or −17 for Nb 4d and P 3p. A shell may have gaps between its marks, so its centre is a mean and needn't be a level. Weight in a distant band can pull a mark far out, and the centre too.", "Densities of states are of both spins, and are converged to about 5%, except beside narrow peaks and in dips. Those at the Fermi level are averaged over about 0.1 eV, so beside a steep edge they take in its tail.", "The rest of the states lies in shells that aren't named, such as most elements' outer s, or in no orbital, as between the atoms. Most metals' empty p shells aren't projected on, so their neighbours' counts and shares take in part of that weight.", "The remaining notes are on the crystal's structure and ground state.", "r²SCAN can give a metal moments that are too large, or that the real one lacks, and can choose the wrong order."], "caution": "The crystal's structure or ground state is in some doubt; see the notes after the results.", "values": {"filled_shells": {"Nb 4d": {"electrons_per_atom": 4.4, "centre_eV": -3.38, "lower_mark_eV": null, "upper_mark_eV": -0.9}, "Mn 3d": {"electrons_per_atom": 5.7, "centre_eV": -3.09, "lower_mark_eV": -5.4, "upper_mark_eV": -1.1}, "P 3p": {"electrons_per_atom": 3.7, "centre_eV": -4.33, "lower_mark_eV": -6.6, "upper_mark_eV": -1.8}}, "states_at_the_fermi_level_per_eV_per_atom": 0.29, "mean_states_per_eV_per_atom_in_ranges_from_the_fermi_level": {"−1.5 to 0 eV": 0.39, "−0.3 to 0 eV": 0.31, "0 to 0.3 eV": 0.56, "0 to 1.5 eV": 0.58}, "shares_at_the_fermi_level_percent": {"Mn 3d": 42, "Nb 4d": 39, "P 3p": 10, "the rest": 9}, "states_at_the_fermi_level_per_eV_per_atom_of_its_element": {"Nb 4d": 0.46, "Mn 3d": 0.49, "P 3p": 0.059}}, "structure": {"cell": {"a": 5.645, "b": 3.37, "c": 12.329}, "sites": [["Nb", "4c", -0.0013, 0.25, 0.1685], ["Mn", "4c", 0.009, 0.25, 0.4102], ["P", "4c", 0.1632, 0.25, 0.6965], ["P", "4c", 0.2045, 0.25, 0.961]], "relaxed_in": "r²SCAN", "starting_structure": "a calculated one from the Alexandria database"}, "ground_state": {"method": "r²SCAN", "program": "our DFT code", "energy_above_hull_meV_per_atom": 42, "magnetic_order": "antiferromagnetic"}, "notes_on_the_results": {"notes": ["Part of Nb 4d lies far down, among the s bands, which pull its lower mark down to −8.5 eV, so that isn't given as a value.", "Within 1.5 eV of the Fermi level the density of states, per eV and atom and averaged over about 0.1 eV, is highest (0.69) at the lower end of that range. Within 1.5 eV of the Fermi level it is lowest (0.25) at −0.05 eV.", "The remaining notes are on the crystal's structure and ground state.", "Against the structure on which the magnetic orders were first compared, the lowest one's relaxation strains the crystal by up to 1.4% and shifts atoms by up to 0.09 Å."]}, "run_times": {"this_property": ["Our DFT code, r²SCAN single point with density of states (16 atoms, 231 k-points, 1,368-point k-mesh for the density of states, spin-polarised): 4.9 min on 16 vCPUs (Intel Xeon)."]}}